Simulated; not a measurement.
{"formula": "Hf3Mo2Au", "space_group": "P4/mmm", "property": "electric field gradients and quadrupole couplings", "method": {"name": "r²SCAN", "program": "dft", "known_error": "These runs use's own PAW data, which differ from the ground state's."}, "notes": ["The gradients are for atoms at rest. Vzz is the tensor's principal value of largest size. A coupling is the size of eQVzz/h, for the isotope's tabulated quadrupole moment Q (Stone, IAEA, INDC(NDS)-0833, 2021). A site's number counts its element's sites in the structure's order.", "Spin–orbit coupling is left out, which can move the gradients at and beside Hf and Au. In our tests it moved some heavy elements' by next to nothing, and Bi's in Bi₂Se₃ by over half."], "caution": "Some of these results are doubtful; see the notes after them.", "values": {"sites": {"Hf1": {"Vzz_1e21_V_per_m2": -4.29, "asymmetry": 0.0, "isotope": "177Hf", "quadrupole_coupling_size_MHz": 350, "highest_NQR_line_MHz": 74.9}, "Hf2": {"Vzz_1e21_V_per_m2": 12.8, "asymmetry": 0.0, "isotope": "177Hf", "quadrupole_coupling_size_MHz": 1045, "highest_NQR_line_MHz": 224}, "Mo": {"Vzz_1e21_V_per_m2": 6.17, "asymmetry": 0.0, "isotope": "95Mo", "quadrupole_coupling_size_MHz": 3.28, "highest_NQR_line_MHz": 0.984}, "Au": {"Vzz_1e21_V_per_m2": -28.4, "asymmetry": 0.0, "Vzz_axis": "along c (towards a neighbouring Mo)", "isotope": "197Au", "quadrupole_coupling_size_MHz": 376, "highest_NQR_line_MHz": 188}}}, "structure": {"cell": {"a": 3.361, "c": 9.851}, "sites": [["Hf", "1a", 0, 0, 0], ["Hf", "2g", 0, 0, 0.3214], ["Mo", "2h", 0.5, 0.5, 0.1699], ["Au", "1d", 0.5, 0.5, 0.5]], "relaxed_in": "r²SCAN", "starting_structure": "a calculated one from the Alexandria database"}, "ground_state": {"method": "r²SCAN", "program": "dft", "energy_above_hull_meV_per_atom": 70, "magnetic_order": "none"}, "notes_on_the_results": {"notes": ["By Löwdin's projections in the DFT code, Au's d orbitals hold 9.51 electrons, and dxy + dx²−y² − (dxz + dyz)/2 − dz² is +0.04, with z along the axis of Vzz. These counts move charge from anions to cations, so they compare only between sites with like neighbours, and to about 0.03 electron. A positive imbalance makes Vzz more positive, but uneven p orbitals, which aren't counted, often outweigh it.", "The gradient at Au is less sure than the known error says. Those of linear gold(I) were 11 to 38% too small, and those of square-planar gold(III) up to 1.9 mm/s off, most of all where the measured one is near zero.", "At Hf1, Hf2 and Mo, a coarser mesh of k-points may change the gradient by up to a quarter, or by 0.04 × 10²¹ V/m² where it is small."]}, "run_times": {"this_property": ["r²SCAN single point with electric field gradients (6 atoms, 3,468 k-points): 3.5 min on 4 vCPUs (Intel Xeon).", "r²SCAN single point with electric field gradients on a coarser k-mesh as a check (6 atoms, 1,800 k-points): 1.9 min on 4 vCPUs (Intel Xeon).", "r²SCAN single point (6 atoms, 768 k-points): 25 s on 4 vCPUs (AMD EPYC).", "Together these used 23 vCPU-minutes."]}}